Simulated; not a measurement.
{"material": "Li(110) on PbO(001) (litharge structure)", "family": "metal films on ceramics with which they would react", "design": {"metal": "Li(110)", "substrate": "PbO(001)"}, "interface": "Li(110) on PbO(001) (litharge structure)", "metal_structure": "bcc", "model": "A clean film on a clean face, at 0 K. It is strained to a common cell with at least six of its atoms to a layer, and never to a smaller one or a multiple of that, even where the two lattices match, so it usually meets the face at many different sites. The work of adhesion is the work to part them, or twice the metal's surface energy if that is less. The contact angle follows from it by the Young–Dupré equation.", "method": "r²SCAN+rVV10 with PAW at 450 eV, in the DFT code. The learned potential PET-MAD searched for the face's reconstruction and the film's placing, and DFT relaxed the lowest that it found, with the ceramic's lower half held and the film's outer layers rigid. There is no dipole correction. Each material's crystal and surface energy, and an insulator's band edges, were calculated once beforehand, and aren't among this design's timed runs.", "check_against_measurements": {"summary": "This method failed its check. On 45 pairs that would react, changes in the work of adhesion were 1.3 J/m² from those of liquid drops, mostly read at second hand, where 0.45 was allowed and predicting none gives 0.94. Under half of the large changes had the right sign. The drops' works were divided by 0.78, for temperature. A real drop lies on the products of its reaction, while this film lies on the unreacted crystal. The angle was not scored, and the height and any barrier are unchecked.", "properties": {}}, "warnings": ["A barrier below about 1 eV may be no barrier at all, since r²SCAN's Fermi level stops near its own conduction edge, which lies up to 0.8 eV below HSE06's.", "There is no spin–orbit coupling, which weakens the bonds of metallic bismuth, and lowers the conduction edge of a compound of lead or bismuth."], "work_of_adhesion_J_per_m2": 0.31, "work_to_part_J_per_m2": 0.31, "work_to_part_before_sides_relax_J_per_m2": 0.33, "work_to_part_by_PET_MAD_J_per_m2": 0.3, "given_back_as_sides_relax_J_per_m2": {"film": 0.0, "ceramic": 0.02}, "contact_angle_degrees": 116, "metal_surface_energy_J_per_m2": 0.55, "ceramic_surface_energy_mean_of_both_faces_J_per_m2": 0.19, "first_layer_above_highest_ceramic_atom_angstrom": 2.99, "first_layer_to_nearest_ceramic_atom": {"Li–Pb": {"least_angstrom": 2.96, "mean_angstrom": 3.39, "film_atoms": 13, "film_atoms_near_the_least": 7, "near_means_within_angstrom": 0.35}, "Li–O": {"least_angstrom": 4.38, "mean_angstrom": 4.49, "film_atoms": 13, "film_atoms_near_the_least": 13, "near_means_within_angstrom": 0.35}}, "in_the_top_angstrom_of_a_cell_of_the_bare_face": "1 Pb", "area_angstrom2": 110.8, "film_principal_strains": [0.0144, -0.0153], "angle_as_laid_between_film_shortest_in_plane_bond_and_face_shortest_repeat_degrees": 24.0, "k_mesh": [3, 2, 1], "electron_barrier_with_HSE06_edges_eV": 0.16, "ceramic_HSE06_gap_on_its_mesh_eV": 1.89, "barrier_range_over_the_middle_atoms_eV": 0.06, "barrier_definition": "The bulk's HSE06 conduction edge, lined up on the electrostatic potential at the slab's middle atoms, less the slab's r²SCAN+rVV10 Fermi level. The range is the span of those atoms' line-ups. That span is between single sites of a thin, relaxed slab, and isn't the mean's error. In 173 test designs the innermost atoms alone moved the mean by at most about 0.25 eV.", "bulk_HSE06_and_r2SCAN_edges_seconds_on_16_CPUs": 52, "crystals": ["PbO is indexed in P4/nmm, with a = 3.979 Å, c = 5.008 Å, as DFT relaxed it. It started from the Crystallography Open Database's entry 9012701, which PET-MAD relaxed first."], "structure_relaxed_by_PET_MAD": {"cell_angstrom": [[3.979, 7.958, 0.0], [-11.937, 3.979, 0.0], [0.0, 0.0, 29.065]], "elements": ["Pb", "Pb", "Pb", "Pb", "Pb", "Pb", "Pb", "O", "O", "O", "O", "O", "O", "O", "O", "O", "O", "O", "O", "O", "O", "Pb", "Pb", "Pb", "Pb", "Pb", "Pb", "Pb", "Pb", "Pb", "Pb", "Pb", "Pb", "Pb", "Pb", "O", "O", "O", "O", "O", "O", "O", "O", "O", "O", "O", "O", "O", "O", "Pb", "Pb", "Pb", "Pb", "Pb", "Pb", "Pb", "Li", "Li", "Li", "Li", "Li", "Li", "Li", "Li", "Li", "Li", "Li", "Li", "Li", "Li", "Li", "Li", "Li", "Li", "Li", "Li", "Li", "Li", "Li", "Li", "Li", "Li", "Li", "Li", "Li", "Li", "Li", "Li", "Li", "Li", "Li", "Li", "Li", "Li", "Li", "Li", "Li", "Li", "Li", "Li", "Li", "Li", "Li", "Li", "Li", "Li", "Li", "Li"], "positions_angstrom": [[-7.959, 5.969, 5.5], [-7.959, 9.948, 5.5], [-3.98, 5.969, 5.5], [-3.98, 9.948, 5.5], [-0.001, 1.99, 5.5], [-0.001, 5.969, 5.5], [-3.98, 1.99, 5.5], [-7.96, 3.981, 6.695], [-7.96, 7.96, 6.695], [-3.981, 3.981, 6.695], [-3.981, 7.96, 6.695], [-0.002, 0.002, 6.695], [-0.002, 3.981, 6.695], [-0.002, 7.96, 6.695], [-5.97, 5.97, 6.697], [-5.97, 9.948, 6.697], [-1.992, 5.97, 6.697], [-5.97, 1.991, 6.697], [-9.949, 5.97, 6.697], [1.987, 5.97, 6.697], [-1.992, 1.991, 6.697], [-5.968, 3.979, 7.889], [-5.968, 7.958, 7.889], [-1.99, 3.979, 7.889], [-1.99, 7.958, 7.889], [-9.947, 3.979, 7.889], [1.989, 3.979, 7.889], [1.989, 7.958, 7.889], [-7.959, 5.977, 10.912], [-7.956, 9.951, 10.918], [-3.965, 5.966, 10.915], [-3.958, 9.939, 10.909], [0.023, 1.98, 10.916], [0.01, 5.97, 10.908], [-3.983, 2.0, 10.912], [-7.948, 3.98, 12.1], [-7.968, 7.968, 12.129], [-3.979, 3.986, 12.137], [-3.952, 7.952, 12.128], [0.016, -0.002, 12.138], [0.024, 3.975, 12.108], [-0.006, 7.966, 12.11], [-5.968, 5.986, 12.103], [-5.953, 9.934, 12.098], [-1.972, 5.955, 12.125], [-1.984, 9.954, 12.155], [-9.934, 5.963, 12.152], [1.987, 5.986, 12.132], [-1.982, 1.992, 12.087], [-5.971, 3.995, 13.289], [-5.959, 7.958, 13.288], [-1.967, 3.967, 13.287], [-1.974, 7.95, 13.291], [-9.924, 3.961, 13.288], [-9.943, 7.964, 13.29], [1.988, 7.972, 13.29], [-14.507, 16.55, 16.226], [-16.661, 18.743, 16.224], [-7.485, 13.494, 16.312], [-9.64, 15.662, 16.26], [-11.77, 17.795, 16.377], [-13.91, 19.941, 16.269], [-16.039, 22.087, 16.373], [-6.859, 16.845, 16.208], [-9.021, 19.05, 16.208], [-11.153, 21.134, 16.22], [-17.29, 15.372, 16.233], [-6.248, 20.231, 16.259], [-12.371, 14.45, 16.31], [-14.793, 14.879, 18.612], [-16.919, 17.04, 18.611], [-7.744, 11.84, 18.688], [-9.886, 13.968, 18.622], [-12.03, 16.097, 18.687], [-14.164, 18.241, 18.618], [-16.314, 20.368, 18.664], [-7.142, 15.205, 18.639], [-9.276, 17.351, 18.61], [-11.418, 19.509, 18.664], [-13.567, 21.632, 18.617], [-6.518, 18.544, 18.614], [-8.654, 20.692, 18.634], [-14.453, 16.562, 21.109], [-16.595, 18.705, 21.109], [-7.413, 13.502, 21.109], [-9.556, 15.644, 21.109], [-11.698, 17.786, 21.109], [-13.84, 19.929, 21.109], [-15.983, 22.071, 21.109], [-6.801, 16.868, 21.109], [-8.943, 19.011, 21.109], [-11.086, 21.153, 21.109], [-17.207, 15.338, 21.109], [-6.189, 20.235, 21.109], [-12.31, 14.42, 21.109], [-14.759, 14.879, 23.565], [-16.901, 17.021, 23.565], [-7.719, 11.818, 23.565], [-9.862, 13.96, 23.565], [-12.004, 16.103, 23.565], [-14.147, 18.246, 23.565], [-16.289, 20.388, 23.565], [-7.107, 15.185, 23.565], [-9.25, 17.327, 23.565], [-11.392, 19.47, 23.565], [-13.534, 21.612, 23.565], [-6.495, 18.552, 23.565], [-8.637, 20.694, 23.565]]}, "structure_relaxed_by_DFT": {"cell_angstrom": [[3.979, 7.958, 0.0], [-11.937, 3.979, 0.0], [0.0, 0.0, 29.065]], "elements": ["Pb", "Pb", "Pb", "Pb", "Pb", "Pb", "Pb", "O", "O", "O", "O", "O", "O", "O", "O", "O", "O", "O", "O", "O", "O", "Pb", "Pb", "Pb", "Pb", "Pb", "Pb", "Pb", "Pb", "Pb", "Pb", "Pb", "Pb", "Pb", "Pb", "O", "O", "O", "O", "O", "O", "O", "O", "O", "O", "O", "O", "O", "O", "Pb", "Pb", "Pb", "Pb", "Pb", "Pb", "Pb", "Li", "Li", "Li", "Li", "Li", "Li", "Li", "Li", "Li", "Li", "Li", "Li", "Li", "Li", "Li", "Li", "Li", "Li", "Li", "Li", "Li", "Li", "Li", "Li", "Li", "Li", "Li", "Li", "Li", "Li", "Li", "Li", "Li", "Li", "Li", "Li", "Li", "Li", "Li", "Li", "Li", "Li", "Li", "Li", "Li", "Li", "Li", "Li", "Li", "Li", "Li", "Li"], "positions_angstrom": [[-7.959, 5.969, 5.5], [-7.959, 9.948, 5.5], [-3.98, 5.969, 5.5], [-3.98, 9.948, 5.5], [-0.001, 1.99, 5.5], [-0.001, 5.969, 5.5], [-3.98, 1.99, 5.5], [-7.96, 3.981, 6.695], [-7.96, 7.96, 6.695], [-3.981, 3.981, 6.695], [-3.981, 7.96, 6.695], [-0.002, 0.002, 6.695], [-0.002, 3.981, 6.695], [-0.002, 7.96, 6.695], [-5.97, 5.97, 6.697], [-5.97, 9.948, 6.697], [-1.992, 5.97, 6.697], [-5.97, 1.991, 6.697], [-9.949, 5.97, 6.697], [1.987, 5.97, 6.697], [-1.992, 1.991, 6.697], [-5.968, 3.979, 7.889], [-5.968, 7.958, 7.889], [-1.99, 3.979, 7.889], [-1.99, 7.958, 7.889], [-9.947, 3.979, 7.889], [1.989, 3.979, 7.889], [1.989, 7.958, 7.889], [-7.962, 5.98, 10.835], [-7.957, 9.957, 10.84], [-3.964, 5.967, 10.84], [-3.955, 9.942, 10.836], [0.025, 1.984, 10.842], [0.01, 5.971, 10.836], [-3.987, 2.002, 10.842], [-7.946, 3.982, 12.004], [-7.965, 7.972, 12.032], [-3.98, 3.988, 12.05], [-3.952, 7.951, 12.035], [0.018, -0.0, 12.052], [0.024, 3.975, 12.02], [-0.003, 7.968, 12.017], [-5.968, 5.99, 12.004], [-5.951, 9.937, 12.0], [-1.972, 5.954, 12.033], [-1.985, 9.958, 12.068], [-9.933, 5.964, 12.064], [1.989, 5.991, 12.039], [-1.982, 1.995, 11.994], [-5.972, 4.002, 13.222], [-5.959, 7.963, 13.21], [-1.972, 3.971, 13.216], [-1.975, 7.952, 13.227], [-9.923, 3.964, 13.22], [-9.94, 7.969, 13.227], [1.989, 7.975, 13.217], [-14.499, 16.518, 16.164], [-16.66, 18.742, 16.228], [-7.504, 13.507, 16.29], [-9.638, 15.687, 16.169], [-11.775, 17.798, 16.312], [-13.911, 19.935, 16.167], [-16.037, 22.085, 16.31], [-6.854, 16.834, 16.185], [-9.031, 19.07, 16.18], [-11.164, 21.14, 16.241], [-17.3, 15.401, 16.16], [-6.246, 20.207, 16.171], [-12.356, 14.437, 16.281], [-14.787, 14.883, 18.61], [-16.924, 17.028, 18.597], [-7.748, 11.825, 18.671], [-9.889, 13.964, 18.574], [-12.025, 16.107, 18.668], [-14.179, 18.241, 18.574], [-16.307, 20.386, 18.652], [-7.138, 15.198, 18.638], [-9.27, 17.344, 18.576], [-11.426, 19.48, 18.661], [-13.554, 21.626, 18.569], [-6.526, 18.545, 18.587], [-8.659, 20.691, 18.628], [-14.452, 16.563, 21.112], [-16.595, 18.705, 21.112], [-7.413, 13.502, 21.112], [-9.555, 15.644, 21.112], [-11.698, 17.787, 21.112], [-13.84, 19.929, 21.112], [-15.983, 22.072, 21.112], [-6.801, 16.869, 21.112], [-8.943, 19.011, 21.112], [-11.086, 21.154, 21.112], [-17.207, 15.338, 21.112], [-6.189, 20.236, 21.112], [-12.31, 14.42, 21.112], [-14.759, 14.879, 23.568], [-16.901, 17.022, 23.568], [-7.719, 11.818, 23.568], [-9.862, 13.961, 23.568], [-12.004, 16.104, 23.568], [-14.146, 18.246, 23.568], [-16.289, 20.388, 23.568], [-7.107, 15.185, 23.568], [-9.249, 17.328, 23.568], [-11.392, 19.47, 23.568], [-13.534, 21.613, 23.568], [-6.495, 18.552, 23.568], [-8.637, 20.694, 23.568]]}, "notes_on_the_results": {"warnings": ["The ceramic's top, from which the height is taken, is at its highest Pb, and 0.30 Å above the bare face's. Of the atoms in its outer 1 Å, 7 of 7 Pb have risen by 0.28 to 0.30 Å and 14 of 14 O have risen by 0.26 to 0.33 Å.", "By PET-MAD's energies of known phases, these two would react, by 0.86 eV an atom. This is their contact before any new phase has grown."]}, "run_times": ["search of a film's placings with PET-MAD (108 atoms): 39 s on 16 vCPUs (Intel Xeon).", "r²SCAN+rVV10 relaxation of a slab, 5 runs (52 to 108 atoms): 23 to 105 s each on 16 vCPUs (AMD EPYC, Intel Xeon).", "r²SCAN+rVV10 levels of a slab (108 atoms): 79 s on 16 vCPUs (Intel Xeon)."]}